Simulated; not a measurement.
{"formula": "Ca2Pd3Al9", "space_group": "Cmcm", "property": "relaxed structure and formation energy", "method": {"name": "r²SCAN", "program": "dft", "known_error": "On alloys and other crystals with few anions or none in our tests, it missed measured formation enthalpies by 0.05 eV per atom and volumes by 1.5% on average. Its competing phases and elements may have used any of our builds. Put on one zero, their energies agreed within 0.13 meV per atom in nine of ten, but about one magnetic run in fifty ended in another state."}, "notes": ["A learned potential took the relaxation's first steps, and DFT finished it. No distortion of lower symmetry was looked for, except any that an order of spins or orbitals brings, so the crystal may be unstable against one.", "The hull is built from a list of measured and predicted phases of these elements, in the same method. Most of those were relaxed by a learned potential and then loosely by DFT, which in a few left the potential's cell as it was.", "In our tests the cohesive energies of 22 transition metals missed by 0.4 eV per atom on average, and a compound carries its elements' errors in proportion.", "The states at the Fermi level are averaged over about 0.1 eV.", "A label such as Pd1 counts that element's sites, in the structure's order.", "The formation energy is relative to fcc Ca, fcc Pd (ferromagnetic in r²SCAN, unlike the real metal; the moments lower that metal by about 10 meV per Pd atom) and fcc Al.", "Our list of phases has no other structure of this formula, so none was compared."], "structure": {"cell": {"a": 13.153, "b": 7.675, "c": 9.495}, "sites": [["Ca", "8g", 0.1621, 0.1663, 0.25], ["Pd", "4a", 0, 0, 0], ["Pd", "8e", 0.3284, 0, 0], ["Al", "4c", 0, 0.8669, 0.25], ["Al", "8f", 0, 0.3338, 0.0511], ["Al", "8g", 0.1019, 0.5566, 0.25], ["Al", "16h", 0.1668, 0.1684, 0.5758]], "relaxed_in": "r²SCAN", "before_relaxation": {"source": "a guess, made by putting other elements into another crystal's structure, and relaxing or resizing it with learned potentials", "space_group": "Cmcm", "cell": {"a": 13.167, "b": 7.668, "c": 9.511}, "sites": [["Ca", "8g", 0.1631, 0.1661, 0.25], ["Pd", "4a", 0, 0, 0], ["Pd", "8e", 0.3287, 0, 0], ["Al", "4c", 0, 0.8669, 0.25], ["Al", "8f", 0, 0.3343, 0.0542], ["Al", "8g", 0.1032, 0.5575, 0.25], ["Al", "16h", 0.1663, 0.1687, 0.5749]]}}, "values": {"formation_energy_eV_per_atom": -0.66, "energy_above_hull_meV_per_atom": 0, "cohesive_energy_eV_per_atom": 4.14, "band_gap_eV": 0.0, "states_at_fermi_level_per_eV_per_atom": 0.17, "unenhanced_sommerfeld_coefficient_mJ_per_K2_per_mol_of_atoms": 0.4, "density_g_per_cm3": 4.45, "volume_Å3_per_atom": 17.11, "magnetic_order": "none", "dimensions_of_bonding": 3, "is_polar": false, "nearest_neighbours_Å": {"Pd–Al": 2.58, "Ca–Al": 3.06}, "neighbours": {"Ca": "11 Al at 3.06 to 3.22 Å and 6 Pd (2 at 3.44, 2 at 3.47 and 2 at 3.49 Å)", "Pd1": "8 Al (2 at 2.58, 2 at 2.61 and 4 at 2.65 Å) and 4 Ca at 3.44 Å", "Pd2": "8 Al at 2.58 to 2.65 Å", "Al1 and Al3": "2 Pd at 2.58 Å, 6 Al at 2.68 to 2.88 Å and 2 Ca at 3.10 to 3.22 Å", "Al2": "3 Pd (1 at 2.61 and 2 at 2.64 Å), 5 Al (1 at 2.73, 2 at 2.81 and 2 at 2.88 Å) and 2 Ca at 3.13 Å", "Al4": "3 Pd (1 at 2.59 and 2 at 2.65 Å), 6 Al at 2.76 to 3.31 Å and 3 Ca (1 at 3.06, 1 at 3.07 and 1 at 3.09 Å)"}, "lowest_mixture_of_other_formulas": [{"formula": "Pd2Al3", "space_group": "P-3m1", "share_of_atoms": 0.5, "formation_energy_eV_per_atom": -0.804, "structure_is_from": "the Materials Project"}, {"formula": "CaAl2", "space_group": "Fd-3m", "share_of_atoms": 0.386, "formation_energy_eV_per_atom": -0.363, "structure_is_from": "the Materials Project"}, {"formula": "CaPdAl6", "space_group": "P4/mmm", "share_of_atoms": 0.114, "formation_energy_eV_per_atom": -0.41, "structure_is_from": "Alexandria"}], "energy_above_that_mixture_meV_per_atom": -71}, "notes_on_the_results": {"notes": ["The relaxed crystal is itself among the listed phases, one built by analogy with a form of Ca₂Pt₃Al₉.", "No moments survive from a start with parallel spins."]}, "run_times": {"relaxation_and_ground_state": ["The learned potential PET-MAD, first guess at the structure, which DFT may not use (28 atoms): 9 s on 4 vCPUs (AMD EPYC).", "r²SCAN single point (28 atoms, 3×3×3 k-mesh, spin-polarised): 17 s on 4 vCPUs (AMD EPYC).", "r²SCAN single point, 3 runs (28 atoms): from 7 s (72 k-points, spin-polarised, light settings) to 13 s (192 k-points) on 16 vCPUs, summing to 31 s.", "r²SCAN relaxation (28 atoms, 96 k-points, 4 steps): 23 s on 16 vCPUs (Intel Xeon).", "r²SCAN single point with band energies (28 atoms, 96 k-points, bands at 106 k-points): 29 s on 16 vCPUs (Intel Xeon).", "Together these used 24 vCPU-minutes."]}}